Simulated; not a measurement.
{"material": "amorphous SiO₂/largely crystalline HfO₂ with an oxide layer of 50% P and 50% Tc", "family": "dipole layers between amorphous silica and largely crystalline hafnia", "design": {"dopant": "P", "codopant": "Tc", "share": 50}, "added_cations_1e14_per_cm2": {"P": 3.63, "Tc": 3.63}, "method": "Learned potentials made this structure. NEP89 quenched the two films, and PET-MAD relaxed them, and then, with every mass set to 25 u, melted the middle of the stack at 5000 K, held it at 3200 K for 4.5 ps, cooled it to 1400 K in 9 ps and then to 100 K, and relaxed it. r²SCAN at 500 eV (PAW, Γ point, dipole correction) then relaxed it for up to 12 steps, towards 0.12 eV/Å. Atoms tagged 0 stayed where the potentials put them, and those tagged 2 moved as one body. The undoped stacks' and crystalline oxides' values were calculated beforehand in the DFT code, with the same PAW files. A threshold shift is the vacuum step of a blank, which is the same stack with a layer of HfO₂, less this stack's. In trials with P alone, no chain of bonds joined the silica to the hafnia in 3 of 16 cells. The shift of such a cell is that of two separate faces with the oxide between them, and not of a bonded gate stack. In trials with Tc alone, no chain of bonds joined the silica to the hafnia in 8 of 11 cells. The shift of such a cell is that of two separate faces with the oxide between them, and not of a bonded gate stack.", "check_against_measurements": "This method missed its check: for six elements, differences between mean shifts were 0.32 V off, where 0.25 was allowed and predicting no change gives 0.44. That supports a large change's direction, and not its size. The other quantities are unchecked. No measured shift was compared for P. No measured shift was compared for Tc.", "limits": "There is no silicon channel, gate metal or fixed charge, and the layer was put at the interface by hand. The potentials have no explicit long-range electrostatics. PET-MAD's energies favour large dipoles more than r²SCAN's do, so it probably exaggerates differences between layers. The slab's free faces can set its gap. The melt's height is fixed by an assumed volume for each oxide, which the added thickness mostly repeats.", "note": "This is one small glass. Its step scatters from glass to glass by 0.6 to 1.2 V, depending on the layer, so only the mean of many is a prediction. A state's shares are as the DFT code divides it among the atoms, and another division would give other shares.", "zero_of_the_shifts": "The blank only adds HfO₂ to HfO₂, which should shift nothing, yet its vacuum step lies 0.26 ± 0.05 V from that of the stack with no layer, for an unknown cause. So the zero of these shifts is unsure by about that much, and those from the blank were mostly more negative than the measured ones.", "left_out_of_the_mean_because": "the gap was under 0.2 eV", "r2SCAN": {"vacuum_step_hafnia_less_silica_eV": -3.178, "slab_gap_eV": 0.023, "highest_filled_state_shares": {"O": 0.96, "Si": 0.04, "Hf": 0.0, "Tc": 0.0, "P": 0.0}, "lowest_empty_state_shares": {"O": 0.43, "Si": 0.0, "Hf": 0.04, "Tc": 0.53, "P": 0.0}, "threshold_shift_V": 1.796, "largest_force_left_eV_per_angstrom": 1.499, "dopants": {"P": {"effective_coordination_number": 3.8, "oxygen_bond_angstrom": 1.536, "share_of_its_oxygens_on_Si": 0.36, "share_of_its_oxygens_on_Hf": 0.29}, "Tc": {"effective_coordination_number": 4.04, "oxygen_bond_angstrom": 1.738, "share_of_its_oxygens_on_Si": 0.0, "share_of_its_oxygens_on_Hf": 0.65}}, "Si_O_Si_bridges": 46, "oxygens_on_one_Si": 5, "O_O_bonds": 0}, "structure_from_the_learned_potentials": {"cell_angstrom": [10.5, 10.5, 32.0], "elements": "O O O O O O O O Si O Si O O O Si O Si O O Si O Si O O Si Si Si O O O Si O O O Si O Si O O O Si O O O O O O O O Si Si Si Si O Si O O O O Si O O Si O Si O Si O O O Si Si Hf O O Hf Hf O O O O Hf O O O O O Hf O Hf O O O O Hf O O Hf O Hf O Hf O O O O O O Hf O O O O Hf Hf Hf O Hf O O Hf O O O Hf O Hf O O O Hf Hf O O Hf O Hf O O O Hf O Hf O O O O O O O Tc O O O O O O O O O O O O P O Tc O O P O O O Tc P P Tc", "tags": "00101010110110110010100000011110010101010110100010100010111100111010101121212222121221211112112121121212221122221211212211212212212211211112121111111111111111111111111111111111", "positions_angstrom": [[5.346, 7.885, 5.818], [6.791, 5.822, 6.218], [7.306, 10.393, 11.121], [0.037, 2.566, 7.034], [6.288, 6.564, 12.198], [3.437, 4.273, 8.453], [8.976, 4.92, 12.434], [1.665, 0.792, 6.065], [3.941, 9.12, 11.625], [9.47, 10.3, 12.499], [1.586, 2.216, 6.828], [7.21, 5.216, 10.123], [0.298, 9.05, 10.637], [2.336, 8.826, 7.564], [7.747, 1.049, 9.931], [1.582, 3.285, 10.172], [7.77, 0.373, 6.666], [4.191, 5.452, 6.194], [8.189, 2.581, 10.918], [1.474, 7.513, 8.04], [6.16, 1.595, 9.922], [8.383, 5.905, 6.488], [7.542, 0.557, 8.262], [5.347, 9.317, 8.014], [9.937, 8.491, 6.278], [5.214, 8.133, 9.129], [2.143, 9.734, 6.203], [10.392, 2.896, 12.313], [9.81, 5.012, 16.847], [4.086, 8.38, 10.193], [10.304, 0.01, 11.096], [5.153, 6.782, 8.213], [8.458, 3.424, 8.353], [5.532, 2.128, 12.542], [2.932, 2.97, 9.268], [4.228, 0.18, 11.41], [5.375, 6.476, 6.616], [7.467, 8.539, 13.044], [8.534, 5.994, 8.113], [2.454, 8.583, 11.988], [9.028, 3.075, 6.855], [6.359, 4.038, 17.022], [9.888, 5.008, 10.068], [8.937, 9.77, 6.367], [0.639, 6.638, 11.855], [9.098, 7.178, 5.741], [3.725, 9.862, 5.762], [1.899, 6.135, 7.261], [9.403, 0.652, 9.926], [8.52, 4.809, 9.223], [7.177, 6.691, 10.826], [2.922, 4.879, 7.022], [5.168, 9.394, 6.385], [10.449, 7.977, 7.732], [7.87, 10.056, 12.586], [0.84, 8.941, 5.499], [6.585, 7.896, 9.945], [1.156, 0.903, 11.334], [8.71, 7.112, 11.114], [1.232, 2.506, 11.545], [6.382, 10.398, 5.952], [2.355, 1.893, 8.214], [1.32, 7.887, 11.046], [3.973, 2.515, 10.361], [6.63, 1.967, 13.732], [8.192, 1.866, 6.158], [5.057, 1.56, 11.077], [2.261, 3.598, 6.23], [1.744, 7.242, 9.605], [8.988, 4.465, 6.003], [9.759, 5.914, 11.433], [8.817, 3.288, 12.228], [3.953, 2.425, 26.076], [3.75, 6.539, 18.141], [2.664, 4.178, 26.446], [7.079, 7.755, 19.676], [1.288, 4.177, 24.976], [0.166, 9.427, 24.68], [7.945, 5.92, 24.486], [7.94, 9.422, 24.485], [0.392, 9.15, 21.347], [3.95, 9.425, 26.077], [1.548, 4.944, 22.434], [5.419, 5.926, 24.678], [5.104, 7.675, 26.497], [6.939, 4.152, 22.713], [2.692, 9.425, 24.494], [2.963, 2.524, 18.491], [9.427, 4.962, 21.803], [7.056, 0.687, 19.171], [6.435, 9.37, 18.491], [7.91, 7.674, 26.438], [7.228, 9.647, 20.936], [7.924, 6.717, 18.136], [1.287, 7.678, 24.978], [9.092, 0.416, 19.149], [2.659, 0.675, 26.448], [5.563, 9.361, 22.255], [1.583, 7.523, 22.868], [3.956, 5.925, 26.074], [3.939, 8.115, 22.509], [6.539, 4.177, 24.971], [9.49, 7.406, 22.953], [10.35, 7.678, 26.501], [5.106, 4.176, 26.499], [2.662, 7.678, 26.45], [2.483, 2.945, 12.509], [0.342, 8.792, 18.389], [9.198, 9.425, 26.069], [2.696, 5.929, 24.493], [0.168, 2.428, 24.68], [5.414, 9.427, 24.681], [4.33, 3.618, 22.256], [9.2, 2.426, 26.07], [0.257, 6.38, 21.553], [7.812, 2.073, 22.399], [5.102, 0.676, 26.501], [3.098, 2.009, 22.272], [7.908, 0.678, 26.434], [10.349, 0.676, 26.498], [2.245, 9.409, 22.177], [1.824, 3.03, 16.898], [7.911, 4.179, 26.447], [6.656, 7.746, 22.861], [6.532, 0.677, 24.969], [7.942, 2.434, 24.486], [9.1, 9.226, 22.092], [0.171, 5.928, 24.685], [10.353, 4.175, 26.5], [2.589, 2.146, 20.435], [1.285, 0.677, 24.976], [9.2, 5.924, 26.072], [6.5, 0.691, 22.916], [2.018, 4.435, 18.905], [6.534, 7.677, 24.968], [9.191, 0.786, 22.253], [3.153, 6.168, 22.492], [9.961, 0.036, 16.578], [5.124, 8.305, 20.29], [2.694, 2.423, 24.494], [7.934, 6.076, 22.366], [5.416, 2.427, 24.681], [5.724, 4.118, 20.92], [4.496, 2.283, 17.206], [3.997, 4.686, 13.623], [4.381, 3.957, 19.305], [6.823, 2.292, 20.593], [0.645, 1.696, 15.068], [8.462, 3.988, 18.991], [2.885, 9.467, 20.097], [0.011, 10.416, 18.135], [3.829, 9.178, 17.557], [1.599, 4.093, 14.586], [6.799, 5.866, 20.615], [1.497, 0.835, 18.342], [2.184, 6.582, 20.505], [4.02, 0.239, 22.141], [3.141, 2.45, 14.81], [8.724, 7.603, 20.735], [6.858, 1.609, 17.477], [7.163, 0.442, 13.746], [10.348, 5.952, 19.406], [4.98, 8.607, 12.764], [1.642, 2.694, 15.421], [1.582, 0.703, 22.883], [9.115, 5.384, 18.313], [5.983, 7.242, 14.666], [4.387, 5.758, 20.915], [6.154, 7.694, 13.299], [5.977, 2.252, 15.209], [7.915, 2.914, 13.527], [4.821, 0.694, 19.334], [3.27, 5.566, 19.391], [5.935, 2.664, 16.717], [2.964, 3.687, 13.771], [4.338, 9.499, 19.091]]}, "structure_after_r2SCAN": {"cell_angstrom": [10.5, 10.5, 32.0], "elements": "O O O O O O O O Si O Si O O O Si O Si O O Si O Si O O Si Si Si O O O Si O O O Si O Si O O O Si O O O O O O O O Si Si Si Si O Si O O O O Si O O Si O Si O Si O O O Si Si Hf O O Hf Hf O O O O Hf O O O O O Hf O Hf O O O O Hf O O Hf O Hf O Hf O O O O O O Hf O O O O Hf Hf Hf O Hf O O Hf O O O Hf O Hf O O O Hf Hf O O Hf O Hf O O O Hf O Hf O O O O O O O Tc O O O O O O O O O O O O P O Tc O O P O O O Tc P P Tc", "tags": "00101010110110110010100000011110010101010110100010100010111100111010101121212222121221211112112121121212221122221211212211212212212211211112121111111111111111111111111111111111", "positions_angstrom": [[5.346, 7.885, 5.818], [6.791, 5.822, 6.218], [7.266, 10.337, 11.114], [0.037, 2.566, 7.034], [6.214, 6.508, 12.202], [3.437, 4.273, 8.453], [9.032, 4.808, 12.462], [1.665, 0.792, 6.065], [3.887, 9.097, 11.616], [9.424, 10.222, 12.499], [1.586, 2.216, 6.828], [7.208, 5.172, 10.145], [0.17, 8.907, 10.635], [2.336, 8.826, 7.564], [7.706, 0.993, 9.925], [1.594, 3.226, 10.235], [7.77, 0.373, 6.666], [4.191, 5.452, 6.194], [8.152, 2.507, 10.885], [1.474, 7.513, 8.04], [6.128, 1.558, 9.931], [8.383, 5.905, 6.488], [7.542, 0.557, 8.262], [5.347, 9.317, 8.014], [9.937, 8.491, 6.278], [5.214, 8.133, 9.129], [2.143, 9.734, 6.203], [10.337, 2.68, 12.246], [10.706, 5.289, 16.281], [4.074, 8.411, 10.178], [10.245, -0.12, 11.077], [5.153, 6.782, 8.213], [8.458, 3.424, 8.353], [5.523, 2.12, 12.548], [2.932, 2.97, 9.268], [4.211, 0.165, 11.47], [5.375, 6.476, 6.616], [7.383, 8.489, 13.066], [8.534, 5.994, 8.113], [2.397, 8.556, 11.962], [9.028, 3.075, 6.855], [6.356, 3.184, 17.598], [9.878, 4.977, 10.09], [8.937, 9.77, 6.367], [0.628, 6.571, 11.874], [9.098, 7.178, 5.741], [3.725, 9.862, 5.762], [1.899, 6.135, 7.261], [9.356, 0.604, 9.936], [8.52, 4.809, 9.223], [7.134, 6.647, 10.84], [2.922, 4.879, 7.022], [5.168, 9.394, 6.385], [10.449, 7.977, 7.732], [7.819, 9.986, 12.581], [0.84, 8.941, 5.499], [6.568, 7.875, 9.982], [1.128, 0.732, 11.248], [8.66, 7.04, 11.21], [1.2, 2.322, 11.499], [6.382, 10.398, 5.952], [2.355, 1.893, 8.214], [1.278, 7.815, 11.032], [3.949, 2.498, 10.386], [6.632, 1.916, 13.704], [8.192, 1.866, 6.158], [5.015, 1.542, 11.098], [2.261, 3.598, 6.23], [1.75, 7.218, 9.607], [8.988, 4.465, 6.003], [9.74, 5.86, 11.459], [8.81, 3.205, 12.2], [4.268, 1.778, 25.524], [4.309, 5.965, 17.87], [2.978, 3.531, 25.894], [7.36, 7.036, 19.124], [1.602, 3.53, 24.424], [0.48, 8.78, 24.127], [8.26, 5.273, 23.933], [8.254, 8.775, 23.932], [0.654, 8.503, 20.853], [4.264, 8.778, 25.524], [1.952, 4.186, 22.008], [5.733, 5.279, 24.126], [5.418, 7.028, 25.945], [7.18, 3.513, 22.07], [3.006, 8.778, 23.941], [2.81, 2.014, 18.066], [9.713, 4.241, 21.334], [7.499, -0.12, 18.621], [6.685, 8.621, 17.927], [8.224, 7.027, 25.885], [7.56, 9.005, 20.334], [8.463, 6.322, 17.552], [1.601, 7.031, 24.425], [9.43, -0.467, 18.091], [2.973, 0.028, 25.895], [5.864, 8.746, 21.692], [1.888, 6.865, 22.371], [4.27, 5.278, 25.522], [4.264, 7.485, 22.031], [6.853, 3.53, 24.419], [9.783, 6.69, 22.43], [10.665, 7.031, 25.949], [5.42, 3.529, 25.946], [2.976, 7.031, 25.897], [2.37, 2.618, 12.646], [0.847, 7.976, 18.102], [9.513, 8.778, 25.516], [3.01, 5.282, 23.94], [0.482, 1.78, 24.128], [5.729, 8.78, 24.129], [5.005, 2.314, 21.268], [9.514, 1.779, 25.517], [0.59, 5.617, 21.192], [8.096, 1.436, 21.823], [5.416, 0.029, 25.948], [3.376, 1.35, 21.705], [8.223, 0.031, 25.881], [10.663, 0.029, 25.945], [2.516, 8.756, 21.658], [1.158, 2.336, 16.967], [8.226, 3.531, 25.894], [6.96, 7.105, 22.294], [6.846, 0.03, 24.416], [8.256, 1.787, 23.933], [9.374, 8.546, 21.608], [0.485, 5.281, 24.132], [10.667, 3.528, 25.947], [2.554, 1.537, 19.961], [1.599, 0.03, 24.423], [9.514, 5.277, 25.519], [6.79, 0.031, 22.356], [2.246, 4.122, 18.228], [6.848, 7.03, 24.415], [9.438, 0.103, 21.745], [3.541, 5.599, 22.006], [10.941, -1.362, 15.753], [5.447, 7.601, 19.814], [3.008, 1.776, 23.942], [8.166, 5.372, 21.762], [5.73, 1.78, 24.128], [6.135, 3.289, 19.945], [4.463, 1.623, 16.966], [3.605, 3.608, 14.612], [4.326, 3.271, 18.896], [7.432, 1.577, 19.893], [-0.552, 1.374, 15.325], [9.137, 3.609, 17.809], [3.208, 8.744, 19.533], [0.501, 9.464, 17.404], [4.122, 8.662, 17.041], [1.028, 3.39, 14.693], [7.117, 5.131, 19.902], [1.86, 0.015, 17.759], [2.567, 5.995, 20.144], [4.242, -0.457, 21.582], [2.11, 1.409, 14.848], [8.92, 6.917, 20.273], [6.847, 0.839, 17.056], [7.111, 0.38, 13.74], [10.767, 5.475, 19.089], [4.898, 8.545, 12.769], [0.756, 2.023, 15.516], [1.858, 0.019, 22.356], [9.796, 5.142, 17.667], [5.89, 7.173, 14.658], [4.714, 4.87, 20.556], [6.074, 7.639, 13.296], [6.062, 2.287, 15.213], [7.922, 2.844, 13.5], [5.236, -0.078, 19.011], [3.569, 4.972, 18.975], [5.937, 2.036, 16.723], [2.461, 2.862, 14.146], [4.684, 8.826, 18.587]]}, "run_times": ["melt and quench of 2 cells with the learned potential PET-MAD, 64 runs (176 atoms): 3,109 to 8,227 s each on 4 vCPUs (AMD EPYC, Intel Xeon).", "r²SCAN relaxation, 126 runs (176 atoms): 161 to 2,006 s each on 16 vCPUs (AMD EPYC, Intel Xeon).", "HSE06 single point, 3 runs (176 atoms): 823 to 1,023 s each on 16 vCPUs (AMD EPYC)."]}